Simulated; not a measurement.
{"formula": "MnRhAs2", "space_group": "Pmc2_1", "property": "altermagnetism and spin splitting", "method": {"name": "r²SCAN", "program": "dft", "known_error": "Its classing of a given order agreed with a second analysis for all 137 antiferromagnets in our tests, so it is as sure as the calculated order and structure."}, "notes": ["The remaining notes are on the crystal's structure and ground state.", "r²SCAN can give a metal moments that are too large, or that the real one lacks, and can choose the wrong order."], "structure": {"cell": {"a": 3.623, "b": 6.198, "c": 5.664}, "sites": [["Mn", "2a", 0, 0.0422, 0], ["Rh", "2b", 0.5, 0.4526, 0.0107], ["As", "2a", 0, 0.3363, 0.2992], ["As", "2b", 0.5, 0.1674, 0.7104]], "relaxed_in": "r²SCAN", "starting_structure": "a calculated one from the Open Quantum Materials Database"}, "values": {"is_altermagnet": false, "largest_spin_moment_within_a_sphere_μB": 3.35, "best_other_order_less_best_altermagnet_meV_per_magnetic_atom": -88}, "ground_state": {"method": "r²SCAN", "program": "dft", "energy_above_hull_meV_per_atom": 74, "magnetic_order": "antiferromagnetic"}, "notes_on_the_results": {"notes": ["In the calculated order, spins are parallel out to 5.66 Å, and opposed in all of the Mn–Mn pairs at 6.20 Å and in all at 6.34 Å. The real crystal's pattern can be another.", "It isn't an altermagnet, since a translation takes one spin's atoms to the other's, which makes the two spins' bands the same at every k-point. Of the orders that were searched, the best altermagnet lies 88 meV per Mn higher. That compares the best order of each sort on the structure and k-points of the search's rougher runs, and so leaves out what each gains by relaxing."]}}